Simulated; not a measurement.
{"formula": "Ag2AuAsS4", "space_group": "I-4", "property": "electronic permittivity and Born charges", "method": {"name": "HSE06 perturbation theory, with the ions held, on the structure from r²SCAN", "program": "dft", "known_error": "In our tests of HSE06 on 19 crystals without moments, the electronic permittivity was typically 2% from the measured one, and at worst 35% too low."}, "notes": ["The indices and the reflectance, at normal incidence, hold well below the gap and above the vibrations, and the polarisability is by Clausius and Mossotti's relation. A single permittivity is a mean over directions, and the single index and the reflectance follow from the mean electronic permittivity. The principal indices are listed lowest first, and the birefringence is their spread.", "Tensors have x along a and y in the plane of a and b, and a Born tensor is that of the atom at its site's listed position, with a row for each direction of the field. An element's sites are numbered in the structure's order.", "The remaining notes are on the crystal's structure and ground state.", "The ground state's two gaps alone don't show whether spin–orbit coupling has inverted the bands.", "r²SCAN puts Cu's and Ag's filled d levels too high, so such a compound's gap is typically 0.6 to 1.1 eV too narrow, and can close."], "caution": "Some of these results are doubtful; see the notes after them.", "values": {"electronic_permittivity": 8.05, "refractive_index": 2.84, "principal_refractive_indices": [2.804, 2.804, 2.904], "birefringence": 0.1, "reflectance_below_the_gap": 0.229, "electronic_polarisability_Å3_per_formula_unit": 30.2, "electronic_permittivity_tensor": [[7.86, 0, 0], [0, 7.86, 0], [0, 0, 8.43]], "born_charges_e": [{"site": "Ag1", "mean": 1.2, "tensor": [[1.23, -0.13, 0], [0.13, 1.23, 0], [0, 0, 1.16]]}, {"site": "Ag2", "mean": 1.19, "tensor": [[1.4, -0.04, 0], [0.04, 1.4, 0], [0, 0, 0.75]]}, {"site": "Au", "mean": 1.44, "tensor": [[1.47, 0.54, 0], [-0.54, 1.47, 0], [0, 0, 1.4]]}, {"site": "As", "mean": 2.88, "tensor": [[2.78, 0.59, 0], [-0.59, 2.78, 0], [0, 0, 3.09]]}, {"site": "S", "mean": -1.68, "tensor": [[-1.78, 0.29, 0.43], [0.77, -1.66, -0.48], [0.73, -0.42, -1.6]]}]}, "structure": {"cell": {"a": 5.722, "c": 11.01}, "sites": [["Ag", "2a", 0, 0, 0], ["Ag", "2c", 0, 0.5, 0.25], ["Au", "2b", 0, 0, 0.5], ["As", "2d", 0, 0.5, 0.75], ["S", "8g", 0.2195, 0.2724, 0.6335]], "relaxed_in": "r²SCAN", "starting_structure": "a calculated one from the Alexandria database"}, "ground_state": {"method": "r²SCAN", "program": "dft", "energy_above_hull_meV_per_atom": 93, "magnetic_order": "none"}, "notes_on_the_results": {"notes": ["Where the gap without exact exchange is narrow or closed, as it is here, HSE06's electronic permittivity can be far off.", "Spin–orbit coupling may invert the bands, and these values, which leave it out, could then be far off.", "The structure's stability wasn't tested in HSE06. In r²SCAN a vibration at Γ is imaginary, at 41i cm⁻¹."]}, "run_times": {"this_property": ["HSE06 single point (8 atoms, 4×4×4 k-mesh): 25 s on 16 vCPUs (Intel Xeon).", "HSE06 DFPT permittivity and Born charges with their ground state (8 atoms, 4×4×4 k-mesh, 8×8×8 non-uniform k-mesh for the field's response in a reduced basis, 3×3×3 k-mesh for the exact exchange in that response): 20 min on 32 vCPUs (Intel Xeon).", "Together these used 11 vCPU-hours."]}}